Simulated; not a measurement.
{"formula": "Y4Zr3O12", "space_group": "P-1", "property": "effective masses", "method": {"name": "r²SCAN without spin–orbit coupling or phonons, as the bare bands' conductivity masses, averaged over each edge's carriers at 300 K", "program": "The DFT code and BoltzTraP2 26.3.1"}, "notes": ["A carrier's mass is the harmonic mean over directions.", "The distance to the next band is the least at one k-point, among the states within 0.1 eV of the edge.", "Coordinates of k are in the reciprocal axes of the conventional cell.", "The remaining notes are on the crystal's structure and ground state.", "The gap in r²SCAN is typically 20 to 30% too narrow, by our tests."], "caution": "Some of these results are doubtful; see the notes after them.", "values": {"electron_mass_mₑ": 1.8, "electron_masses_by_direction_mₑ": {"at 36° from the normal to the ac plane": 1.2, "at 41° from c": 1.4, "at 16° from a": 6.1}, "electron_density_of_states_mass_mₑ": 2.1, "effective_density_of_conduction_states_at_300_K_per_cm3": 7.6e+19, "conduction_bottom_at": "zone-boundary point k = (0.5, 0, 0)", "distance_to_the_next_conduction_band_eV": 0.37, "hole_mass_mₑ": 3.5, "hole_masses_by_direction_mₑ": {"at 16° from a": 2.0, "at 20° from the normal to the ab plane": 4.4, "at 16° from b": 7.0}, "hole_density_of_states_mass_mₑ": 5.8, "effective_density_of_valence_states_at_300_K_per_cm3": 3.5e+20, "valence_top_at": "near k = (0.04, 0.36, −0.3)", "distance_to_the_next_valence_band_eV": 0.01}, "structure": {"cell": {"a": 6.318, "b": 6.37, "c": 6.552, "alpha": 99.88, "beta": 98.48, "gamma": 99.61}, "sites": [["Y", "2i", 0.3027, 0.1345, 0.6097], ["Y", "2i", 0.3871, 0.6996, 0.8659], ["Zr", "1a", 0, 0, 0], ["Zr", "2i", 0.1518, 0.6025, 0.3301], ["O", "2i", 0.0224, 0.6787, 0.8824], ["O", "2i", 0.0787, 0.9126, 0.3046], ["O", "2i", 0.1716, 0.4303, 0.5747], ["O", "2i", 0.3138, 0.0662, 0.9406], ["O", "2i", 0.4113, 0.8115, 0.5656], ["O", "2i", 0.4137, 0.5837, 0.1795]], "relaxed_in": "r²SCAN", "starting_structure": "a calculated one from the Materials Project"}, "ground_state": {"method": "r²SCAN", "program": "dft", "energy_above_hull_meV_per_atom": 0, "magnetic_order": "none"}, "notes_on_the_results": {"notes": ["A check of the slopes at some points suggests that the interpolation makes the holes about 12% too heavy."], "on_the_method": {"known_error": "We have no test on bands as narrow as its holes', whose masses depend strongly on the functional, and whose real carriers often hop as small polarons, while in our tests the electrons' masses of 12 semiconductors were 8% off HSE06's."}}, "run_times": {"this_property": ["r²SCAN single point with band energies, 5 runs (19 atoms, 48 k-points): from 8 s (bands at 122 k-points) to 16 s (bands at 299 k-points) on 16 vCPUs (AMD EPYC), summing to 67 s.", "r²SCAN single point with band energies (19 atoms, 48 k-points, bands at 1 k-point): 11 s on 4 vCPUs (AMD EPYC).", "BoltzTraP2, band interpolation and Boltzmann transport (19 atoms, 8 bands, 645 irreducible k-points): 14 s on 4 vCPUs (AMD EPYC).", "Together these used 20 vCPU-minutes."]}}